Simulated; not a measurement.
{"formula": "CaBi2O4", "space_group": "C2/c", "property": "point defect", "of": {"defect": "Bi on Ca's site", "site": ["Ca", "8f", 0.2066, 0.2129, 0.3365]}, "method": {"name": "DD-RSH-CAM supercell at one k-point, with the atoms held where r²SCAN left them after a search in PBEsol, and corrected for its size", "program": "VASP 6.6.1, with our DFT code for the band gap and the permittivities, and pydefect 0.10.1 for the correction", "known_error": "This sort of defect wasn't checked systematically, but donors' levels deeper than 0.1 eV were 0.4 eV from measured ones on average, and anion vacancies' 0.2 eV."}, "notes": ["Only the nearest neighbours are listed, so longer bonds may be left out.", "In our tests on nine oxides of Zn, Cd or main-group metals, DD-RSH-CAM's gap was always wider than the measured one, by 0.7 eV on average. So this gap may be too wide, and levels may lie nearer one edge or both than is given.", "The remaining notes are on the crystal's structure and ground state.", "With spin–orbit coupling a gap in r²SCAN is usually too narrow, so it needn't be nearer the real one than the gap without."], "caution": "Some of these results are doubtful; see the notes after them.", "values": {"host_band_gap_eV": 4.57, "stable_charges": null, "transition_levels": [{"charges": "+3/+1", "above_valence_band_eV": null, "below_conduction_band_eV": null}, {"charges": "+1/0", "above_valence_band_eV": null, "below_conduction_band_eV": null}]}, "structure": {"cell": {"a": 16.814, "b": 11.64, "c": 12.342, "beta": 125.02}, "sites": [["Ca", "8f", 0.0469, 0.1007, 0.4188], ["Ca", "8f", 0.2066, 0.2129, 0.3365], ["Bi", "8f", 0.0624, 0.4065, 0.4395], ["Bi", "8f", 0.0844, 0.26, 0.9888], ["Bi", "8f", 0.1472, 0.0976, 0.7683], ["Bi", "8f", 0.1911, 0.4618, 0.7844], ["O", "8f", 0.004, 0.1069, 0.9242], ["O", "8f", 0.0597, 0.3657, 0.6054], ["O", "8f", 0.0644, 0.2834, 0.1392], ["O", "8f", 0.1019, 0.062, 0.2844], ["O", "8f", 0.1452, 0.2722, 0.4532], ["O", "8f", 0.1873, 0.0826, 0.6356], ["O", "8f", 0.2002, 0.4899, 0.6216], ["O", "8f", 0.2239, 0.1844, 0.1595]], "relaxed_in": "r²SCAN", "starting_structure": "a calculated one from the Materials Project"}, "ground_state": {"method": "r²SCAN", "program": "our DFT code", "energy_above_hull_meV_per_atom": 0, "magnetic_order": "none"}, "notes_on_the_results": {"notes": ["Charges from +3 to +1 were calculated, in a supercell of 56 atoms whose images lie 10.2 Å apart. There, at one mean-value k-point, away from Γ, VASP relaxed ten defect structures with PBEsol, and then, with r²SCAN, the best at each charge that the defect held. A relaxation stops, often at its first step in the second functional, once it is predicted to gain under 4 meV more in the first or 8 meV in the second, and that gain is counted. One that runs out of steps may have up to 50 meV left. The size correction (after Kumagai and Oba) uses a static permittivity of 8 to 23 by axis. Of two sites it is on the one that is lowest at a charge of +3, by 0.06 eV in PBEsol. Its other charges were started only there, and on another site its levels may differ.", "VASP then ran DD-RSH-CAM on three of the defect's structures and on the perfect cell, with the atoms held. Those are the states that were stable in r²SCAN or might become so, and the hybrid hasn't tested any other charge. The valence-band top is the perfect cell's highest level, moved by r²SCAN's step from its k-point to the true top, and the gap of 4.6 eV is DD-RSH-CAM's by our DFT code. These values leave out spin–orbit coupling, which narrows the ground state's gap by 0.12 eV. DD-RSH-CAM's share of exact exchange falls from 100% at short range to 22% at long range, which is the inverse of the crystal's electronic permittivity, and is half way between at 0.4 Å.", "The study in r²SCAN has these doubts. At a charge of +3, but for the move of the valence-band top to HSE06's, holes are bound hardly more deeply than in the perfect crystal, if at all, and may lie on the host. So that charge isn't counted. Whether a charge more positive than +1 is stable isn't known, since that turns on an energy that this method can't give. No charge more negative than +1 was calculated. The defect may rearrange again to take more carriers, so which of those are stable isn't known. The hybrid ran only on its structures, so a level beside a charge of +3 and 0 isn't settled here either.", "As the Fermi level rises through the gap, the defect's charge seems to go from +3 to +1, then 0. (+3/+1) isn't settled, and came out 1.25 eV above the valence-band top and 3.32 eV below the conduction-band bottom. It takes more than one electron at once (negative U), and there the charge +2 lies 0.20 eV higher. (+1/0) isn't settled: at a charge of 0, its electron might trap itself in so polar a crystal, and no distortion that would trap it was calculated. It isn't known whether the defect can turn negative.", "Counting from the valence-band top, the study from r²SCAN's energies, in HSE06's gap of 3.7 eV, has (+3/+1) at 0.64 eV; (+1/0) not settled. That puts (+3/+1) 3.03 eV below HSE06's conduction-band bottom. Not all of that study's levels are settled.", "At a charge of +3, it has 6 O at 2.10 to 2.26 Å, where Ca had 6 O at 2.30 to 2.71 Å (of which 1 O is now 3.35 Å away). At a charge of +1, it has 6 O at 2.20 to 2.70 Å, where Ca had 6 O at 2.30 to 2.71 Å.", "At a charge of +3, DD-RSH-CAM leaves a force of 0.8 eV/Å, net of any in the perfect cell, on an atom, so that state might gain up to some tenths of an eV by relaxing.", "The remaining notes are on the crystal's structure and ground state.", "Learned potentials relaxed some other structures of this formula and put them higher, and DFT didn't calculate them, so one may still be lower.", "The ground state's band edges weren't searched for again with spin–orbit coupling, so its gap with that may be too wide.", "Without spin–orbit coupling, a wide gap in r²SCAN of an oxide of Bi is typically within about 10% of the measured edge of absorption."]}, "run_times": {"this_property": ["Our DFT code, r²SCAN DFPT permittivity and Born charges with their ground state (56 atoms, 12 k-points, further k-points of its own for the field's response): 97 s on 16 vCPUs (AMD EPYC).", "Our DFT code, RPA@r²SCAN dielectric matrix at one q-point with its ground state (56 atoms, 1 k-point, 4,126 empty bands, 100 eV screening cutoff): 5.3 min on 16 vCPUs (AMD EPYC).", "Our DFT code, DD-RSH-CAM single point (56 atoms, 9 k-points): 5.2 min on 32 vCPUs (AMD EPYC).", "Our DFT code, DD-RSH-CAM's screened stand-in single point with band energies (56 atoms, 9 k-points, bands at 1 k-point): 5.7 min on 32 vCPUs (AMD EPYC).", "Our DFT code, r²SCAN single point (56 atoms, 12 k-points): 10 s on 16 vCPUs (AMD EPYC).", "Our DFT code, HSE06 single point with band energies (56 atoms, 9 k-points, bands at 1 k-point): 4.9 min on 32 vCPUs (AMD EPYC).", "Our DFT code, r²SCAN single point with band energies (56 atoms, 3×3×3 k-mesh, bands at 4 k-points): 23 s on 16 vCPUs (AMD EPYC).", "Our DFT code, r²SCAN DFPT Γ-point phonons, permittivity and Born charges with their ground state (56 atoms, 12 k-points, further k-points of its own for the field's response): 6.2 min on 16 vCPUs (AMD EPYC).", "pydefect, finite-size charge corrections, 16 runs: 2 to 5 s each on 4 vCPUs, summing to 39 s.", "Its runs, timed or not, include those on the perfect crystal, and the semilocal search for the defect's structures."]}}